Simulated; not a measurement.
{"formula": "Sr2GaSbO6", "space_group": "Fm-3m", "property": "Seebeck coefficient against doping and temperature", "of": {"carriers": "electrons"}, "method": {"name": "Boltzmann equation at a constant relaxation time, on HSE06's bands with spin–orbit coupling, as our own script fitted them to its levels and r²SCAN's", "program": "The DFT code and BoltzTraP2 26.3.1", "known_error": "In our only tests with gaps over 1 eV in r²SCAN, on three oxides and TiCoSb, whose gaps reach 2.2 eV, it fell short of all 14 measured coefficients, typically by a third."}, "notes": ["BoltzTraP2 interpolated the bands from 66 k-points that symmetry leaves distinct, and misses further points near the edges by about 1 meV.", "Each mass is that of one parabolic band with as many electrons and the same conductivity or Seebeck coefficient.", "While one sign of carrier conducts, the coefficient depends on how the relaxation time changes with energy, and not on its length. The second set of values has scattering in proportion to the density of states, which in doped crystals missed measurements by more, nearly always falling short, and sometimes had the wrong sign.", "The highest power factor is sought among the dopings of 10¹⁷ to 10²¹ per cm³ that give the coefficient the carriers' own sign, and leave the Fermi level within 0.5 eV of the gap.", "Doping only moves the Fermi level in the static crystal's bands, which is crude at 10²¹ per cm³. Phonon drag and polarons are left out, and whether the crystal can be so doped or so heated isn't calculated.", "The remaining notes are on the crystal's structure and ground state.", "A real form can lie above another if it is made at high pressure or temperature. DFT can also misrank two forms, as r²SCAN puts rutile above anatase, and hcp Co above bcc.", "The gap in r²SCAN is typically 20 to 30% too narrow, by our tests."], "caution": "Some of these results are doubtful; see the notes after them.", "values": {"net_doping_per_cm3": [1e+18, 1e+19, 1e+20, 1e+21], "seebeck_coefficient_microvolt_per_K": {"300 K": [-309, -132, -34, null], "600 K": [-398, -208, -67, null], "900 K": [-452, -258, -97, null]}, "seebeck_coefficient_with_scattering_by_density_of_states_microvolt_per_K": {"300 K": [-261, -97, -19, null], "600 K": [-350, -165, -40, null], "900 K": [-402, -211, -62, null]}, "conductivity_over_relaxation_time_1e18_per_ohm_m_s": {"300 K": [0.12, 1.2, 11, null], "600 K": [0.11, 1.1, 10, null], "900 K": [0.11, 1.1, 10, null]}, "fermi_level_above_the_conduction_band_bottom_eV": {"300 K": [-0.02, 0.06, 0.31, null], "600 K": [-0.11, 0.03, 0.31, null], "900 K": [-0.21, -0.02, 0.29, null]}, "conductivity_mass_in_electron_masses": {"300 K": [0.24, 0.24, 0.27, null], "600 K": [0.25, 0.25, 0.27, null], "900 K": [0.25, 0.26, 0.27, null]}, "seebeck_mass_in_electron_masses": {"300 K": [0.24, 0.24, 0.25, null], "600 K": [0.24, 0.24, 0.25, null], "900 K": [0.24, 0.24, 0.25, null]}, "highest_power_factor_over_relaxation_time_1e10_W_per_m_K2_s": {"300 K": 2.0, "600 K": 5.6, "900 K": 10}, "doping_at_that_power_factor_per_cm3": {"300 K": 1e+19, "600 K": 3e+19, "900 K": 5e+19}, "seebeck_coefficient_at_that_power_factor_microvolt_per_K": {"300 K": -134, "600 K": -134, "900 K": -133}, "gap_of_these_bands_eV": 2.96}, "structure": {"cell": {"a": 7.875}, "sites": [["Sr", "8c", 0.25, 0.25, 0.25], ["Ga", "4a", 0, 0, 0], ["Sb", "4b", 0.5, 0.5, 0.5], ["O", "24e", 0.2501, 0, 0]], "relaxed_in": "r²SCAN", "starting_structure": "a calculated one from the Materials Project"}, "ground_state": {"method": "r²SCAN", "program": "dft", "energy_above_hull_meV_per_atom": 6, "magnetic_order": "none"}, "notes_on_the_results": {"notes": ["The bands are r²SCAN's, corrected by a fit to HSE06's own levels at 52 k-points. Near the edges the fit misses a point that is left out of it by about 2 meV, on average.", "The bands have a gap of 2.96 eV, against a gap of 1.94 eV in r²SCAN with spin–orbit coupling.", "Within 0.3 eV of their bottom, the conduction bands have minima at Γ (one valley).", "A null Seebeck coefficient at one doping is where the Fermi level would lie over 0.5 eV beyond the gap, which wasn't calculated.", "The remaining notes are on the crystal's structure and ground state.", "The crystal lies 6 meV per atom above another structure of this formula, one from the Materials Project in space group I4/m."]}, "run_times": {"this_property": ["r²SCAN+SOC single point with band energies, 3 runs (10 atoms, 4×4×4 k-mesh): from 10 s (bands at 4 k-points) to 16 s (bands at 20 k-points) on 4 vCPUs (AMD EPYC), summing to 39 s.", "r²SCAN+SOC single point with band energies (10 atoms, 4×4×4 k-mesh, bands at 64 k-points): 15 s on 16 vCPUs (AMD EPYC).", "Gaussian-process model of a hybrid's correction to the bands, 3 runs: 1 to 2 s each on 4 vCPUs (AMD EPYC), summing to 4 s.", "HSE06+SOC single point with band energies, 2 runs (10 atoms, 3×3×3 k-mesh, light settings): 35 s (bands at 20 k-points) and 53 s (bands at 28 k-points) on 16 vCPUs (AMD EPYC).", "BoltzTraP2, band interpolation and Boltzmann transport (10 atoms, 10 bands, 66 irreducible k-points): 12 s on 4 vCPUs (AMD EPYC).", "BoltzTraP2, band interpolation and search for valleys (10 atoms, 10 bands, 66 irreducible k-points): 3 s on 4 vCPUs (AMD EPYC).", "Together these used 31 vCPU-minutes."]}}